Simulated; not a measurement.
{"formula": "MgFe2CoC", "space_group": "P4/mmm", "property": "magnetic ground state among collinear orders", "method": {"name": "r²SCAN", "program": "dft", "known_error": "On metals of V to Ni other than oxides and halides in our tests, it told rightly whether a magnet has a net moment or is an antiferromagnet in 82 of 96, made strong magnets' net moments 14% too large on average, and gave moments to 13 of 22 that have no magnetic order. Its competing phases and elements may have used any of our builds. Put on one zero, their energies agreed within 0.13 meV per atom in nine of ten, but about one magnetic run in fifty ended in another state."}, "notes": ["The moments are spins alone, and a site's is that within a sphere whose radius is about 0.4 of its atom's shortest bond.", "r²SCAN puts the magnetic metals Cr, Fe and Co too low in energy beside many of their compounds, so one that has been made can seem unstable, most of all where that element is among its competing phases.", "Plain r²SCAN's moments in the antiferromagnetic metals that we tested were about right where the measured ones are large, but 1 to 2 μB too high where those are about 2 μB or less. Plain r²SCAN also gives moments, small or large, to many metals that have no magnetic order."], "caution": "Some of these results are doubtful; see the notes after them.", "values": {"magnetic_order": "antiferromagnetic", "net_moment_μB_per_formula_unit": 0.0, "site_moments_μB": {"Fe": [2.29, -2.29, 2.16, -2.16], "Co": [1.49, -1.49]}, "list_of_orders": [{"order": "the ground state's order (spins opposed in half of the Co–Fe pairs at 2.72 Å, half of the Fe–Fe pairs at 2.72 Å and all at 3.84 Å)", "energy_meV_per_magnetic_atom": -27}, {"order": "parallel spins", "energy_meV_per_magnetic_atom": 0}, {"order": "spins opposed in half of the Co–Fe pairs at 2.72 Å, half of the Fe–Fe pairs at 2.72 Å and none at 3.84 Å (0.8 μB on Co)", "energy_meV_per_magnetic_atom": 24}, {"order": "Co opposed to Fe (spins opposed in all of the Co–Fe pairs at 2.72 Å, none of the Fe–Fe pairs at 2.72 Å and none at 3.84 Å)", "energy_meV_per_magnetic_atom": 33}]}, "structure": {"cell": {"a": 3.869, "c": 3.884}, "sites": [["Mg", "1a", 0, 0, 0], ["Fe", "2e", 0, 0.5, 0.5], ["Co", "1c", 0.5, 0.5, 0], ["C", "1d", 0.5, 0.5, 0.5]], "relaxed_in": "r²SCAN", "starting_structure": "a calculated one from the Alexandria database"}, "ground_state": {"method": "r²SCAN", "program": "dft", "energy_above_hull_meV_per_atom": 211}, "notes_on_the_results": {"notes": ["By their coarse meshes of k-points, the list's energies can be several meV off.", "Spins are opposed in half of the Fe–Fe pairs at 2.74 Å and in half of the Co–Fe pairs at 2.74 Å. The spins form alternating (111) layers, 2.2 Å apart.", "This is the lowest state found from 14 collinear starts. The list's distances and energies, per Fe or Co atom, are from rougher runs with fewer k-points, on the structure relaxed from parallel spins. With the two compared states relaxed and with the full k-points, this state lies 37 meV per Fe or Co atom below parallel spins. The list leaves out further states, from +37 up.", "In its magnetic order, a distortion strains the crystal by up to 2.0%, which is averaged out in the structure that is given.", "The search for the ground state has two passes, and its times and messages cover both. That descent is used where it ends clearly lower. The competing phases had no such descent, so a magnetic one may have a lower state too, which would raise the crystal against it. Other runs, those with parallel spins too, may have ended in higher fillings of the orbitals with no warning, so the differences between the magnetic orders can be off either way.", "The filling of the orbitals can lower the symmetry, and so split sites and k-points that would be equivalent. The space group, polarity and names of k-points here are those of the structure with any slight distortion averaged out. To within 0.01 Å, the relaxed atoms themselves have the space group P-1."]}}